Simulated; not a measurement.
{"formula": "GdGaGe2O7", "space_group": "P2_1/c", "property": "magnetic ground state among collinear orders", "method": {"name": "r²SCAN", "program": "dft", "known_error": "On compounds whose moments are Gd's in our tests, it told rightly whether a magnet has a net moment or is an antiferromagnet in 74 of 88, and gave a net moment to 14 of the 68 antiferromagnets. Its competing phases and elements may have used any of our builds. Put on one zero, their energies agreed within 0.13 meV per atom in nine of ten, but about one magnetic run in fifty ended in another state."}, "notes": ["The moments are spins alone, and a site's is that within a sphere whose radius is about 0.4 of its atom's shortest bond.", "The gap in r²SCAN is typically 20 to 30% too narrow, by our tests."], "caution": "Some of these results are doubtful; see the notes after them.", "structure": {"cell": {"a": 7.182, "b": 6.57, "c": 12.785, "beta": 117.65}, "sites": [["Gd", "4e", 0.2397, 0.1454, 0.4739], ["Ga", "4e", 0.2112, 0.1004, 0.7309], ["Ge", "4e", 0.2162, 0.6576, 0.4579], ["Ge", "4e", 0.2997, 0.5888, 0.7223], ["O", "4e", 0.011, 0.6616, 0.9231], ["O", "4e", 0.1509, 0.6881, 0.1868], ["O", "4e", 0.2103, 0.0526, 0.8736], ["O", "4e", 0.2172, 0.1109, 0.2805], ["O", "4e", 0.2557, 0.5008, 0.5793], ["O", "4e", 0.4115, 0.6726, 0.9801], ["O", "4e", 0.4286, 0.1225, 0.6903]], "relaxed_in": "r²SCAN", "starting_structure": "a calculated one from the Materials Project"}, "values": {"magnetic_order": "ferromagnetic", "kind_of_order_is_decided_in_this_method": false, "net_moment_μB_per_formula_unit": 7.0, "magnetisation_T": 0.61, "site_moments_μB": {"Gd": 6.87}, "list_of_orders": [{"order": "spins opposed in none of the Gd–Gd pairs at 3.97 Å, none at 4.25 Å, all at 5.82 Å and half at 6.09 Å", "energy_meV_per_magnetic_atom": 0.0}, {"order": "parallel spins", "energy_meV_per_magnetic_atom": 0}, {"order": "spins opposed in none of the Gd–Gd pairs at 3.97 Å, none at 4.25 Å, none at 5.82 Å and all at 6.09 Å", "energy_meV_per_magnetic_atom": 0.0}, {"order": "spins opposed in none of the Gd–Gd pairs at 3.97 Å, all at 4.25 Å, all at 5.82 Å and half at 6.09 Å", "energy_meV_per_magnetic_atom": 0.0}, {"order": "spins opposed in all of the Gd–Gd pairs at 3.97 Å, none at 4.25 Å, all at 5.82 Å and all at 6.09 Å", "energy_meV_per_magnetic_atom": 0.1}]}, "ground_state": {"method": "r²SCAN", "program": "dft", "energy_above_hull_meV_per_atom": 2}, "notes_on_the_results": {"notes": ["By their coarse meshes of k-points, the list's energies can be several meV off.", "The lowest orders that were compared lie within 1 meV per magnetic atom of each other, so in this method the crystal would order only below about 10 K, if at all, unless other pairs of spins couple more strongly.", "The magnetic order is undecided, since the lowest states are too close to rank with confidence. One of them has opposed spins and no net moment, and the values are for another.", "This is the lowest state found from 14 collinear starts. The list's distances and energies, per Gd, are from rougher runs with fewer k-points, on the structure relaxed from parallel spins. The list leaves out further states, from 0.0 up."]}}